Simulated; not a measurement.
{"series": "Fe on Y's site in different crystals", "what_changes": "the host, in order of its band gap", "about": "These values are gathered from the members' own records, and the series may have further members that aren't given here. A pair of members is compared in the methods that have both. The methods disagree on it if two put it in opposite orders, each by more than any stated margin, and it's otherwise too close to tell if one is within that margin. Signs are counted likewise. A percentage is null where the mean size is within the margin. Agreement between methods doesn't show that they're right.", "quantities": [{"quantity": "the donor level, at which it stops being positive, in eV below the conduction-band bottom", "methods_and_checks": ["Each member is one guest atom in a supercell at one k-point, corrected for the cell's size, and usually by a larger cell in r²SCAN, which in narrow gaps has four. With VASP its structures were searched for in PBEsol and relaxed in r²SCAN, with rVV10 where that is named. The hybrids HSE06 and DD-RSH-CAM, in our DFT code, start mainly from those and from each other's, and r²SCAN's levels are set against HSE06's band edges, so the three aren't independent. Spin–orbit coupling is left out. Where an element has several sites, members may be on different ones. A value that isn't settled is left out, and the members' own records have further doubts. On 104 measured levels r²SCAN was 14% of the gap off on average, which passed our mark. It missed on 3d metals on a site and in Ge. On 105 measured levels HSE06 was 13% of the gap off on average, which passed our mark. It missed on 3d metals on a site, on interstitials and in Ge. On 98 measured levels DD-RSH-CAM was 16% of the gap off on average, which passed our mark. It missed on 3d metals on a site, on interstitials, in Ge, on single acceptors, on interstitial hydrogen and on 3d metals. The tests of the method as it's run here weren't blind: the calculation, and our rules for which values count, were refined after results on those cases had been seen, though nothing was fitted to them. In earlier blind tests against measurement, all three passed our mark on hydrogen and missed it on single donors, and r²SCAN passed it on 3d metals and missed it on single acceptors. A level in the gap is never negative, so the tally of signs says nothing here."], "members": [{"member": "YAl3N4 (Cm)", "r²SCAN": 2.59, "HSE06": 3.06, "DD-RSH-CAM": 3.47}, {"member": "Y2O3 (Ia-3)", "r²SCAN": 4.2, "HSE06": 4.74, "DD-RSH-CAM": 5.34}, {"member": "Y3Al5O12 (Ia-3d)", "r²SCAN": 5.29, "HSE06": 5.68, "DD-RSH-CAM": 6.06}, {"member": "YOF (R-3m)", "note": "It has no larger supercell.", "r²SCAN": 5.48, "HSE06": 5.91, "DD-RSH-CAM": 6.69}], "agreement": {"margin": 0.05, "all methods": {"on_each_member's_sign": {"agree": 4, "disagree": 0}, "on_each_pair's_order": {"agree": 6, "disagree": 0}}, "HSE06 against r²SCAN": {"on_each_member's_sign": {"agree": 4, "disagree": 0}, "on_each_pair's_order": {"agree": 6, "disagree": 0}, "mean_difference": 0.457, "mean_absolute_difference_as_percent_of_the_mean_size": 10.4, "mean_absolute_difference_in_changes_between_members_as_percent_of_their_mean_size": 5.0}, "DD-RSH-CAM against r²SCAN": {"on_each_member's_sign": {"agree": 4, "disagree": 0}, "on_each_pair's_order": {"agree": 6, "disagree": 0}, "mean_difference": 1.0, "mean_absolute_difference_as_percent_of_the_mean_size": 22.8, "mean_absolute_difference_in_changes_between_members_as_percent_of_their_mean_size": 16.2}}}, {"quantity": "the acceptor level, at which it turns negative, in eV above the valence-band top", "methods_and_checks": ["Each member is one guest atom in a supercell at one k-point, corrected for the cell's size, and usually by a larger cell in r²SCAN, which in narrow gaps has four. With VASP its structures were searched for in PBEsol and relaxed in r²SCAN, with rVV10 where that is named. The hybrids HSE06 and DD-RSH-CAM, in our DFT code, start mainly from those and from each other's, and r²SCAN's levels are set against HSE06's band edges, so the three aren't independent. Spin–orbit coupling is left out. Where an element has several sites, members may be on different ones. A value that isn't settled is left out, and the members' own records have further doubts. On 104 measured levels r²SCAN was 14% of the gap off on average, which passed our mark. It missed on 3d metals on a site and in Ge. On 105 measured levels HSE06 was 13% of the gap off on average, which passed our mark. It missed on 3d metals on a site, on interstitials and in Ge. On 98 measured levels DD-RSH-CAM was 16% of the gap off on average, which passed our mark. It missed on 3d metals on a site, on interstitials, in Ge, on single acceptors, on interstitial hydrogen and on 3d metals. The tests of the method as it's run here weren't blind: the calculation, and our rules for which values count, were refined after results on those cases had been seen, though nothing was fitted to them. In earlier blind tests against measurement, all three passed our mark on hydrogen and missed it on single donors, and r²SCAN passed it on 3d metals and missed it on single acceptors. A level in the gap is never negative, so the tally of signs says nothing here."], "members": [{"member": "YAl3N4 (Cm)", "r²SCAN": 3.23, "HSE06": 2.91, "DD-RSH-CAM": 3.64}, {"member": "Y2O3 (Ia-3)", "r²SCAN": 3.64, "HSE06": 3.3, "DD-RSH-CAM": 4.65}, {"member": "Y3Al5O12 (Ia-3d)", "r²SCAN": 3.45, "HSE06": 3.09, "DD-RSH-CAM": 4.52}, {"member": "YOF (R-3m)", "note": "It has no larger supercell.", "r²SCAN": 3.95, "HSE06": 3.65, "DD-RSH-CAM": 5.1}], "agreement": {"margin": 0.05, "all methods": {"on_each_member's_sign": {"agree": 4, "disagree": 0}, "on_each_pair's_order": {"agree": 6, "disagree": 0}}, "HSE06 against r²SCAN": {"on_each_member's_sign": {"agree": 4, "disagree": 0}, "on_each_pair's_order": {"agree": 6, "disagree": 0}, "mean_difference": -0.33, "mean_absolute_difference_as_percent_of_the_mean_size": 9.3, "mean_absolute_difference_in_changes_between_members_as_percent_of_their_mean_size": 8.5}, "DD-RSH-CAM against r²SCAN": {"on_each_member's_sign": {"agree": 4, "disagree": 0}, "on_each_pair's_order": {"agree": 6, "disagree": 0}, "mean_difference": 0.91, "mean_absolute_difference_as_percent_of_the_mean_size": 25.5, "mean_absolute_difference_in_changes_between_members_as_percent_of_their_mean_size": 97.0}}}, {"quantity": "formation energy from the elements at 0 K, with the Fermi level in mid-gap, in eV", "methods_and_checks": ["The guest comes from its element at 0 K, and any atom that it replaces returns to its own, so no compound limits their chemical potentials. The Fermi level is in the middle of HSE06's gap, and each method has its own lowest charge there. The elements have r²SCAN's structures and magnetic orders in each method, but for weak moments and moves worth under 0.05 eV, and any change that r²SCAN found in a larger supercell is added in each. Unless it's noted otherwise, the r²SCAN and rev-vdW-DF2 values are VASP's, shifted by our DFT code's difference from it on single points in r²SCAN. The HSE06 value comes from the same code and supercells as its levels, with no dispersion forces. The rev-vdW-DF2 value comes from single points in VASP on r²SCAN's structures and spins, at each charge within 0.5 eV of the lowest in r²SCAN. HSE06's and rev-vdW-DF2's formation energies haven't been checked against measurements."], "members": [{"member": "YAl3N4 (Cm)", "note": "HSE06's value rests on elemental Fe and Y, and a hybrid is poorly suited to a magnetic metal.", "r²SCAN": 1.88, "HSE06": 1.44, "rev-vdW-DF2": 2.23}, {"member": "Y2O3 (Ia-3)", "note": "HSE06's value rests on elemental Fe and Y, and a hybrid is poorly suited to a magnetic metal.", "r²SCAN": 6.52, "HSE06": 5.92, "rev-vdW-DF2": 6.91}, {"member": "Y3Al5O12 (Ia-3d)", "note": "The charge in mid-gap is 0 in r²SCAN, −1 in HSE06, 0 in rev-vdW-DF2. HSE06's value rests on elemental Fe and Y, and a hybrid is poorly suited to a magnetic metal.", "r²SCAN": 7.21, "HSE06": 6.52, "rev-vdW-DF2": 7.54}, {"member": "YOF (R-3m)", "note": "HSE06's value rests on elemental Fe and Y, and a hybrid is poorly suited to a magnetic metal. It has no larger supercell.", "r²SCAN": 6.77, "HSE06": 6.07, "rev-vdW-DF2": 7.13}], "agreement": {"margin": 0.1, "all methods": {"on_each_member's_sign": {"agree": 4, "disagree": 0}, "on_each_pair's_order": {"agree": 6, "disagree": 0}}, "HSE06 against r²SCAN": {"on_each_member's_sign": {"agree": 4, "disagree": 0}, "on_each_pair's_order": {"agree": 6, "disagree": 0}, "mean_difference": -0.607, "mean_absolute_difference_as_percent_of_the_mean_size": 10.9, "mean_absolute_difference_in_changes_between_members_as_percent_of_their_mean_size": 5.4}, "rev-vdW-DF2 against r²SCAN": {"on_each_member's_sign": {"agree": 4, "disagree": 0}, "on_each_pair's_order": {"agree": 6, "disagree": 0}, "mean_difference": 0.358, "mean_absolute_difference_as_percent_of_the_mean_size": 6.4, "mean_absolute_difference_in_changes_between_members_as_percent_of_their_mean_size": 1.2}}}]}